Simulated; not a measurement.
{"formula": "NdSF", "space_group": "P4/nmm", "property": "point defect", "of": {"defect": "Nd vacancy"}, "method": {"name": "HSE06 supercell at one k-point, with the atoms held where r²SCAN left them after a search in PBEsol, and corrected for its size", "program": "VASP 6.6.1, with our DFT code for the band gap and the permittivities, and pydefect 0.10.1 for the correction", "known_error": "This sort of defect wasn't checked systematically, but donors' levels deeper than 0.1 eV were 0.3 eV from measured ones on average, and anion vacancies' 0.5 eV; it binds localised holes less deeply than our study in r²SCAN, by up to 2 eV in the widest gaps."}, "notes": ["Charges from +3 to −3 were calculated, in a supercell of 48 atoms whose images lie 10.5 Å apart. There, at one mean-value k-point, away from Γ, VASP relaxed 34 defect structures with PBEsol, and then, with r²SCAN, the best at each charge that the defect held. A relaxation stops, often at its first step in the second functional, once it is predicted to gain under 4 meV more in the first or 8 meV in the second, and that gain is counted. One that runs out of steps may have up to 50 meV left. The size correction (after Kumagai and Oba) uses a static permittivity of 13.6 to 15.6 by axis.", "Only the nearest neighbours are listed, so longer bonds may be left out.", "The remaining notes are on the crystal's structure and ground state.", "Nd is calculated as trivalent, with its 4f electrons held in the core, so their moment and levels are left out. Its PAW file is pslibrary's, regenerated with an added f projector that was set by agreement with VASP.", "The gap in r²SCAN is typically 20 to 30% too narrow, by our tests."], "caution": "Some of these results are doubtful; see the notes after them.", "values": {"host_band_gap_eV": 2.16, "stable_charges": [3, 1, -1, -3], "further_charges_may_be_stable": true, "transition_levels": [{"charges": "+3/+1", "above_valence_band_eV": 0.32, "below_conduction_band_eV": 1.84}, {"charges": "+1/-1", "above_valence_band_eV": 1.1, "below_conduction_band_eV": 1.06}, {"charges": "-1/-3", "above_valence_band_eV": 1.36, "below_conduction_band_eV": 0.79}]}, "structure": {"origin_choice": 2, "cell": {"a": 3.946, "c": 6.935}, "sites": [["Nd", "2c", 0.25, 0.25, 0.2281], ["S", "2c", 0.25, 0.25, 0.6487], ["F", "2a", 0.75, 0.25, 0]], "relaxed_in": "r²SCAN", "starting_structure": "a measured one from the Crystallography Open Database"}, "ground_state": {"method": "r²SCAN", "program": "our DFT code", "energy_above_hull_meV_per_atom": 0, "magnetic_order_without_4f_moments": "none"}, "notes_on_the_results": {"notes": ["VASP then ran HSE06 on six of the defect's structures and on the perfect cell, with the atoms held. Those are the states that were stable in r²SCAN or might become so, and the hybrid hasn't tested any other charge. The valence-band top is the perfect cell's highest level, moved by r²SCAN's step from its k-point to the true top, and the gap of 2.2 eV is HSE06's by our DFT code. The 4f electrons of Nd are held in the core, so any band edge, level or trapping that they would bring is left out.", "As the Fermi level rises through the gap, the defect's charge goes from +3 to +1, then −1, then −3. (+3/+1) lies 0.32 eV above the valence-band top and 1.84 eV below the conduction-band bottom. It takes more than one electron at once, and there the charge +2 lies at most 0.32 eV higher (which is what a free hole adds to the charge of +1), so the size of any negative U isn't known. (+1/−1) lies 1.10 eV above the valence-band top and 1.06 eV below the conduction-band bottom. It takes more than one electron at once (negative U), and there the charge 0 lies 1.03 eV higher by a hydrogen-like estimate. (−1/−3) lies 1.36 eV above the valence-band top and 0.79 eV below the conduction-band bottom. It takes more than one electron at once (negative U), and there the charge −2 lies 0.41 eV higher.", "Counting from the valence-band top, the study from r²SCAN's energies, in the same gap, has (+3/+1) at 0.13 eV; (+1/−1) unsettled at 1.03 eV; (−1/−2) at 1.18 eV; (−2/−3) at 1.24 eV. That study's energy at a charge of −2 isn't plain r²SCAN's, whose self-interaction tends to spread a carrier. The trapped hole's energy is taken from its orbital, as calculated in the same structure without that carrier.", "At a charge of −3, its 4 nearest F (at first 2.53 Å away) move about 0.2 Å outwards, and its 5 nearest S (at first 2.92 Å away) move about 0.05 Å outwards. At a charge of −1, its 4 nearest F (at first 2.53 Å away) move about 0.2 Å outwards, and its 5 nearest S (at first 2.92 Å away) move by up to 0.1 Å outwards and 0.7 Å inwards, and two S have formed a bond of 2.08 Å. At a charge of +1, one S atom nearby moves 2.4 Å towards the site, and then has 2 S at 2.07 Å. At a charge of +3, one S atom nearby moves 2.3 Å towards the site, and then has 2 S at 2.03 to 2.07 Å, and 4 atoms have between them formed 3 S–S bonds of 2.03 to 2.09 Å.", "With self-interaction taken out, the study in r²SCAN traps a hole 1.24 eV from the valence-band top, at a charge of −2. Methods can differ by half an eV or more on such a carrier, even on one structure.", "At a charge of +1 at least one starting structure didn't settle, or rearranged the whole cell, and is left out. At a charge of −1 or above, the vacancy's holes can bond the anions around it in many ways. So further starting structures brought those anions together, or moved one towards the empty site. The most promising new structures, if any, were also relaxed in r²SCAN, and count where it finds them clearly lower. A still lower one isn't ruled out."]}, "run_times": {"this_property": ["Our DFT code, r²SCAN single point (6 atoms, 96 k-points): 5 s on 4 vCPUs (Intel Xeon).", "Our DFT code, HSE06 single point with band energies (6 atoms, 108 k-points, bands at 2 k-points): 45 s on 16 vCPUs (Intel Xeon).", "Our DFT code, r²SCAN single point with band energies (6 atoms, 216 k-points, bands at 4 k-points): 6 s on 4 vCPUs (Intel Xeon).", "Our DFT code, r²SCAN DFPT Γ-point phonons, permittivity and Born charges with their ground state (6 atoms, 128 k-points, 128-point k-mesh for the field's response in a reduced basis, 1,008-point k-mesh for the sum of the electric susceptibility): 4.0 min on 4 vCPUs (Intel Xeon).", "pydefect, finite-size charge corrections, 51 runs: 1 to 3 s each on 4 vCPUs, summing to 1.8 min.", "Its runs, timed or not, include those on the perfect crystal, and the semilocal search for the defect's structures."]}}